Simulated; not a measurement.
{"formula": "PbZrO3", "space_group": "Cm", "property": "orbital make-up of the electronic states", "method": {"name": "r²SCAN, with Löwdin's projections of the states", "program": "our DFT code", "known_error": "In our tests on 61 crystals, our DFT code and VASP agreed within 0.05 eV on a centre and 1 point on a share nine times in ten, but another choice of orbitals often changes a share by 10 to 60% of itself, and typically moves a centre by 0.1 eV, or by 0.3 for an early metal's d and 0.7 for a metal's p."}, "notes": ["Our DFT code projects the states on free atoms' orbitals, made orthogonal by Löwdin's method, and our own script averages over energy, so counts and shares are approximate.", "A shell's centre is the mean energy of the middle 80% of its filled states, over all its element's atoms, and its marks are the means around their 10% and 90% points. Its count includes its share of the bonds, so a formally empty shell has one too.", "What a shell has below the lowest energy that is counted, as in the 2s bands of N, O and F, is left out, so its count can be short.", "Energies are from the valence-band top, and states are counted down to −12 eV, or −17 for Pb 6s. A shell may have gaps between its marks, so its centre is a mean and needn't be a level. Weight in a distant band can pull a mark far out, and the centre too.", "The shares of the highest filled and the lowest empty state are means over any states that are degenerate with them. Those within 0.3 eV can differ, since a flatter band nearby can outweigh that state.", "The rest of the states lies in shells that aren't named, such as most elements' outer s, or in no orbital, as between the atoms. Most metals' empty p shells aren't projected on, so their neighbours' counts and shares take in part of that weight.", "These states are calculated without spin–orbit coupling, which would split Pb 6p.", "The remaining notes are on the crystal's structure and ground state.", "The gap in r²SCAN is typically 20 to 30% too narrow, by our tests.", "With spin–orbit coupling a gap in r²SCAN is usually too narrow, so it needn't be nearer the real one than the gap without."], "values": {"filled_shells": {"Pb 6s": {"electrons_per_atom": 1.8, "centre_eV": -5.56, "lower_mark_eV": -7.2, "upper_mark_eV": -0.7}, "Pb 6p": {"electrons_per_atom": 0.9, "centre_eV": -2.87, "lower_mark_eV": -4.2, "upper_mark_eV": -1.0}, "Zr 4d": {"electrons_per_atom": 1.8, "centre_eV": -3.26, "lower_mark_eV": -5.3, "upper_mark_eV": -1.5}, "O 2p": {"electrons_per_atom": 4.9, "centre_eV": -2.2, "lower_mark_eV": -4.2, "upper_mark_eV": -0.8}}, "shares_within_0.3_eV_of_the_valence_band_top_percent": {"O 2p": 74, "Pb 6s": 20, "Pb 6p": 4, "Zr 4d": 1, "the rest": 2}, "shares_within_0.3_eV_of_the_conduction_band_bottom_percent": {"Pb 6p": 70, "O 2p": 8, "Zr 4d": 4, "Pb 6s": 1, "the rest": 16}, "shares_of_the_highest_filled_state_percent": {"O 2p": 72, "Pb 6s": 22, "Pb 6p": 5, "the rest": 1}, "shares_of_the_lowest_empty_state_percent": {"Pb 6p": 72, "O 2p": 6, "Zr 4d": 4, "the rest": 18}}, "structure": {"cell": {"a": 8.392, "b": 8.266, "c": 4.203, "beta": 90.61}, "sites": [["Pb", "2a", 0, 0, 0], ["Pb", "2a", 0.4842, 0, 0.9489], ["Zr", "4b", 0.2134, 0.2504, 0.521], ["O", "2a", 0.1611, 0, 0.5524], ["O", "2a", 0.713, 0, 0.5792], ["O", "4b", 0.1873, 0.233, 0.0392], ["O", "4b", 0.4516, 0.2192, 0.5635]], "relaxed_in": "r²SCAN", "starting_structure": "a calculated one from the Alexandria database"}, "ground_state": {"method": "r²SCAN", "program": "our DFT code", "energy_above_hull_meV_per_atom": 38, "magnetic_order": "none"}, "run_times": {"this_property": ["Our DFT code, r²SCAN single point with density of states (10 atoms, 150 k-points, 1,300-point k-mesh for the density of states): 26 s on 16 vCPUs (AMD EPYC)."]}}